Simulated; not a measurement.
{"formula": "HfCo6Ga5", "space_group": "Cmmm", "property": "Bader charges", "method": {"name": "r²SCAN, with Bader's analysis of the density", "program": "our DFT code", "known_error": "In our tests on over 100 crystals, our DFT code's and VASP's mean charges of an element differed by 0.01 e in the median, and by about 0.3 e at most, in perchlorates, where our DFT code's match a calculation with all the electrons."}, "notes": ["Sites are numbered by element in the order of the structure's list, and are given only where an element's atoms differ by 0.05 e or more.", "A Bader charge is not an oxidation state: in a salt it's usually smaller, and in an alloy it also counts how the atoms share the space.", "Our own script averages the atoms' charges, and gives any maximum of the density on a bond between two like atoms of a non-metal or metalloid to those atoms.", "Electrons between the atoms, as in an electride, count as an atom's unless the density has a maximum there.", "The values leave out spin–orbit coupling.", "The remaining notes are on the crystal's structure and ground state.", "r²SCAN puts the magnetic metals Cr, Fe and Co too low in energy beside many of their compounds, so one that has been made can seem unstable, most of all where that element is among its competing phases.", "r²SCAN can give a metal moments that are too large, or that the real one lacks, and can choose the wrong order."], "structure": {"cell": {"a": 4.155, "b": 12.476, "c": 5.714}, "sites": [["Hf", "2a", 0, 0, 0], ["Co", "4l", 0, 0.5, 0.2647], ["Co", "8n", 0, 0.1707, 0.2562], ["Ga", "2d", 0, 0, 0.5], ["Ga", "4i", 0, 0.3345, 0], ["Ga", "4j", 0, 0.3344, 0.5]], "relaxed_in": "r²SCAN", "starting_structure": "a calculated one from the Alexandria database"}, "values": {"mean_charges_e": {"Hf": 1.46, "Co": -0.42, "Ga": 0.22}, "charges_of_unlike_sites_e": {"Co1": -0.5, "Co2": -0.39, "Ga1": 0.14, "Ga2": 0.18, "Ga3": 0.29}, "mean_basin_volumes_Å3": {"Hf": 12.1, "Co": 12.6, "Ga": 12.1}}, "ground_state": {"method": "r²SCAN", "program": "our DFT code", "energy_above_hull_meV_per_atom": 22, "magnetic_order": "antiferromagnetic"}, "run_times": {"this_property": ["Our DFT code, r²SCAN single point with Bader charges (12 atoms, 576 k-points, spin-polarised): 95 s on 16 vCPUs (AMD EPYC)."]}}